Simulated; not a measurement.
{"material": "amorphous Sb₁₈As₁₁Ge₁₀Se₆₁", "family": "chalcogenide glasses", "design": {"Ge": 10, "As": 11, "Sb": 18, "Si": 0, "Ga": 0, "chalcogens": {"Se": 100}}, "nominal_atomic_percent": {"Sb": 18, "As": 11, "Ge": 10, "Se": 61.0}, "method": "A learned potential (a NEP fitted to r²SCAN-D3) cooled 16 melts of about 400 atoms from 1400 K at 0.5 K/ps in LAMMPS. The melts were cooled under 0.1 GPa, which was then released. The densities and neighbours are the potential's, at 300 K, over the 16 that stayed amorphous. The mean coordination counts an atom's neighbours, which lie within 1.18 times the sum of the covalent radii. The neighbours are counted in the same way. The rest are means over small cells, which the potential quenched faster. r²SCAN-D3 in the DFT code relaxed the atoms without spin, in a cell whose volume the potential had set, and HSE06 was run on the result. A gap lies between a cell's highest filled and lowest empty levels at Γ. The gap without tail states leaves about four orbitals per hundred atoms out of each band. The formation energy is from the elements' crystals, with no correction. The quench is many orders of magnitude faster than any real melt's, and the glass has no hydrogen or pores, so a deposited film may be denser or lighter. This composition may crystallise or unmix when it is really melted. In tests r²SCAN-D3 lowered the potential's resting cells by 20 to 75 meV/atom, so the potential's structures are approximate.", "check_against_measurements": {"summary": "This method's density was compared with 44 bulk chalcogenide glasses. It was 5% low on average and 12% low at worst, and a change between any two was off by 4.4% (root mean square). Between like glasses of one series it did no better than keeping the volume of an atom constant. The error follows the composition, for a reason that is unchecked. Ge–As–Se glasses with at most 25% Ge and at least 60% Se were 6 to 10% too light and GeS₂ 12%, while selenides with 33 to 40% Ge were within 2%, glasses with Ga within about 3%, and tellurides 0 to 5% too light. The number density is the same quantity over the known mean mass, so it has the same errors. No deposited film was compared, and nor was any gap, formation energy or coordination number.", "properties": {"density": {"bar": "met", "least_change_taken_as_resolved": "13%"}, "number density": {"bar": "met", "least_change_taken_as_resolved": "13%"}}}, "density_g_per_cm3": {"mean": 4.584, "standard_error": 0.007}, "atoms_per_nm3": {"mean": 32.253, "standard_error": 0.052}, "mean_coordination": {"mean": 2.558, "standard_error": 0.005}, "formation_energy_ev_per_atom": {"mean": -0.154, "standard_error": 0.001}, "r2scan_gap_ev": {"mean": 0.929, "standard_error": 0.139}, "r2scan_gap_without_tail_states_ev": {"mean": 1.701, "standard_error": 0.015}, "hse06_gap_ev": {"mean": 1.305, "standard_error": 0.158}, "hse06_gap_without_tail_states_ev": {"mean": 2.174, "standard_error": 0.016}, "each_glass_density_g_per_cm3": [4.579, 4.536, 4.591, 4.581, 4.588, 4.576, 4.562, 4.637, 4.572, 4.622, 4.579, 4.555, 4.538, 4.632, 4.604, 4.595], "neighbours": {"As": {"As": {"number": 0.23, "distance_angstrom": 2.556}, "Ge": {"number": 0.053, "distance_angstrom": 2.47}, "Sb": {"number": 0.064, "distance_angstrom": 2.759}, "Se": {"number": 2.659, "distance_angstrom": 2.435}}, "Ge": {"As": {"number": 0.058, "distance_angstrom": 2.47}, "Ge": {"number": 0.003, "distance_angstrom": 2.764}, "Sb": {"number": 0.005, "distance_angstrom": 2.776}, "Se": {"number": 3.928, "distance_angstrom": 2.387}}, "Sb": {"As": {"number": 0.039, "distance_angstrom": 2.759}, "Ge": {"number": 0.003, "distance_angstrom": 2.776}, "Sb": {"number": 0.005, "distance_angstrom": 3.081}, "Se": {"number": 3.136, "distance_angstrom": 2.659}}, "Se": {"As": {"number": 0.48, "distance_angstrom": 2.435}, "Ge": {"number": 0.644, "distance_angstrom": 2.387}, "Sb": {"number": 0.925, "distance_angstrom": 2.659}, "Se": {"number": 0.009, "distance_angstrom": 2.373}}}, "small_cells": {"asked": 6, "relaxed": 6, "with_hse06": 6, "whose_relaxation_ended_early": 0, "with_crystalline_order": 0}, "run_times": ["a learned potential's quench at 0.5 K/ps in LAMMPS, 4 melts to a run, 4 runs (400 atoms): 6,147 to 6,396 s each on 4 vCPUs (AMD EPYC).", "a learned potential's quench of 6 small cells in LAMMPS (82 atoms): 370 s on 4 vCPUs (AMD EPYC).", "r²SCAN-D3 relaxation, 6 runs (78 to 82 atoms): 154 to 509 s each on 16 vCPUs (Intel Xeon).", "r²SCAN-D3 single point, 6 runs (78 to 82 atoms): 17 to 25 s each on 16 vCPUs (Intel Xeon).", "HSE06 single point, 6 runs (78 to 82 atoms): 56 to 78 s each on 16 vCPUs (Intel Xeon)."]}